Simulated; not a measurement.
{"formula": "CaCo2Mn4O12", "space_group": "C2", "property": "effective masses", "method": {"name": "r²SCAN+U+rVV10 without spin–orbit coupling or phonons, as the bare bands' conductivity masses, averaged over each edge's carriers at 300 K", "program": "The DFT code and BoltzTraP2 26.3.1"}, "notes": ["The layers lie in the ab plane.", "A carrier's mass is the harmonic mean over directions.", "The distance to the next band is the least at one k-point, among the states within 0.1 eV of the edge.", "A density-of-states mass is that of one band with both spins which would hold as many carriers.", "The moments are held in their order, which a real crystal may have lost at 300 K. Another order, even of nearly the same energy, can halve or double a heavy mass.", "Values are capped at 50 mₑ. A heavier mass is only rough, and the interpolation's noise can make it far too light.", "These masses can depend strongly on the U, and with the same U two codes differed by a quarter in one of our tests. Real carriers in such a crystal may hop as small polarons, which are left out.", "Coordinates of k are in the reciprocal axes of the conventional cell.", "The remaining notes are on the crystal's structure and ground state.", "In our tests on oxides, the gap in r²SCAN with a U missed measured ones by 0.5 eV on average, and was about as often too wide as too narrow.", "r²SCAN+U+rVV10 can choose the wrong magnetic order, or give one to a crystal that really has none."], "caution": "Some of these results are doubtful; see the notes after them.", "structure": {"cell": {"a": 8.488, "b": 4.894, "c": 10.087, "beta": 98.64}, "sites": [["Ca", "2a", 0, -0.0064, 0], ["Co", "4c", 0.2101, 0.1558, 0.2733], ["Mn", "4c", 0.0435, 0.6535, 0.2781], ["Mn", "4c", 0.1239, 0.1556, 0.722], ["O", "4c", 0.0235, 0.3198, 0.1728], ["O", "4c", 0.0599, 0.9887, 0.3695], ["O", "4c", 0.1065, 0.4888, 0.63], ["O", "4c", 0.1382, 0.8256, 0.8278], ["O", "4c", 0.1898, 0.8208, 0.1728], ["O", "4c", 0.2268, 0.4889, 0.37]], "relaxed_in": "r²SCAN+U+rVV10 (U = 2.3 eV on Co and 1.7 eV on Mn)", "starting_structure": "a calculated one from the Alexandria database"}, "values": {"electron_mass_mₑ": 2.2, "electron_masses_by_direction_mₑ": {"at 2° from the normal to the bc plane": 1.7, "along b": 1.9, "at 2° from c": 4.1}, "electron_mass_within_layers_mₑ": 1.8, "electron_density_of_states_mass_mₑ": 3.4, "effective_density_of_conduction_states_at_300_K_per_cm3": 1.6e+20, "conduction_bottom_at": "near k = (0.83, 0.28, −0.22)", "distance_to_the_next_conduction_band_of_its_spin_eV": 0.01, "distance_to_the_conduction_bottom_of_the_other_spin_eV": 0.52, "hole_mass_mₑ": 4.7, "hole_masses_by_direction_mₑ": {"along a": 3.1, "along b": 3.1, "normal to the ab plane": "over 50"}, "hole_mass_within_layers_mₑ": 3.1, "hole_density_of_states_mass_mₑ": 11, "effective_density_of_valence_states_at_300_K_per_cm3": 8.6e+20, "valence_top_at": "near k = (0.17, 0.28, −0.11)", "distance_to_the_next_valence_band_of_its_spin_eV": 0.22, "distance_to_the_valence_top_of_the_other_spin_eV": 0.45}, "ground_state": {"method": "r²SCAN+U+rVV10", "program": "dft", "energy_above_hull_meV_per_atom": 58, "magnetic_order": "ferromagnetic", "kind_of_order_is_decided_in_this_method": false}, "notes_on_the_results": {"notes": ["Holes, whose edge lies at a point near k = (0.17, 0.28, −0.11): 3.09 mₑ along a, 3.15 along b and 510 normal to the ab plane, with a harmonic mean of 4.67. Within the layers the mass runs from 3.09 mₑ along a to 3.15 along b, with a harmonic mean of 3.12. Their density-of-states mass, that of one band with both spins which would hold as many carriers as all their valleys do, is 10.6 mₑ. At the edge's own wavevector, the next band of its spin lies 0.45 eV lower. Among the states within 0.1 eV of the edge, that vertical distance falls to about 0.22 eV. The other spin's edge lies about 0.45 eV lower.", "The remaining notes are on the crystal's structure and ground state.", "The magnetic order is undecided, since the lowest states are too close to rank with confidence."], "on_the_method": {"known_error": "We have no test on magnets or on bands as narrow as its holes', whose masses depend strongly on the functional and the U, and whose real carriers often hop as small polarons."}}, "run_times": {"this_property": ["r²SCAN+U+rVV10 single point with band energies, 6 runs (19 atoms, 200 k-points, spin-polarised): from 27 s (bands at 2 k-points) to 2.1 min (bands at 320 k-points) on 16 vCPUs, summing to 7.5 min.", "BoltzTraP2, band interpolation and Boltzmann transport (19 atoms, 10 bands, 611 irreducible k-points): 10 s on 4 vCPUs (Intel Xeon).", "Together these used 2.0 vCPU-hours."]}}